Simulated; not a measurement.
{"material": "amorphous Y₇₆Zr₁₇Si₇ oxide", "nominal_atomic_percent": {"O": 61.83, "Si": 2.67, "Y": 29.01, "Zr": 6.49}, "how_its_cells_were_made": "The learned potential PET-MAD-S 1.6 cooled 6 melts of about 99 atoms (starting temperature 3700 to 4200 K) at 82 to 270 K/ps, with its pressure corrected to DFT's, to 45% of their starting temperature, and then to 300 K in a few ps. VASP, in r²SCAN+rVV10 without spin, then relaxed each glass's atoms and volume at 0 K. Springs kept the hot anions from pairing. So fast a quench leaves more disorder than a real glass has, and the composition may really crystallise or unmix.", "cell": "Number 4 of 6. One cell's values scatter about the glass's.", "atoms_in_the_cell": {"O": 60, "Si": 3, "Y": 28, "Zr": 6}, "structure": {"method": "A learned potential's quench, last relaxed in r²SCAN+rVV10 by our DFT code.", "cubic_cell_side_angstrom": 11.149, "positions_angstrom": {"O": [[2.95, 2.02, 1.66], [3.77, 7.79, 7.02], [7.15, 1.42, 11.02], [3.87, 5.25, 3.26], [0.89, 10.49, 1.93], [1.85, 2.19, 3.98], [2.13, 3.36, 9.57], [7.99, 2.51, 2.19], [6.56, 7.68, 5.7], [5.45, 3.83, 1.39], [5.96, 1.72, 7.2], [9.35, 10.69, 2.78], [0.84, 7.98, 0.11], [0.2, 3.95, 7.18], [9.39, 10.71, 11.09], [6.38, 10.65, 3.3], [7.07, 2.15, 5.04], [7.99, 5.23, 2.35], [9.52, 2.84, 9.99], [9.53, 8.16, 5.54], [3.86, 1.34, 10.14], [10.18, 6.29, 7.65], [9.14, 7.88, 11.02], [6.74, 7.94, 8.62], [9.5, 8.84, 8.43], [3.91, 8.33, 4.2], [4.66, 5.05, 7.35], [9.09, 5.25, 5.23], [8.85, 7.98, 2.77], [6.93, 9.16, 0.81], [2.48, 2.28, 6.96], [6.66, 5.96, 0.1], [8.63, 2.84, 7.35], [10.19, 2.33, 4.57], [2.13, 6.02, 6.19], [0.76, 10.99, 5.17], [1.22, 8.39, 6.64], [4.1, 7.97, 9.92], [5.42, 10.18, 9.28], [0.02, 3.0, 1.94], [3.43, 11.14, 3.45], [3.95, 10.63, 6.41], [10.42, 5.19, 10.04], [3.59, 7.43, 1.41], [7.68, 5.28, 8.13], [5.83, 3.54, 9.72], [9.29, 11.07, 5.65], [0.67, 1.2, 10.51], [4.49, 2.31, 3.85], [6.21, 4.98, 4.89], [11.09, 0.63, 7.95], [0.28, 5.29, 3.72], [2.66, 10.19, 9.61], [6.07, 7.2, 2.61], [8.14, 0.28, 8.6], [6.81, 10.49, 6.08], [4.11, 5.51, 10.75], [4.14, 10.04, 0.53], [1.89, 5.01, 0.75], [1.86, 6.72, 8.75]], "Si": [[4.11, 9.58, 10.1], [2.27, 7.29, 7.26], [3.17, 1.6, 3.24]], "Y": [[7.41, 3.6, 0.24], [0.47, 1.98, 6.1], [10.39, 9.19, 1.36], [3.89, 3.31, 11.0], [10.63, 9.83, 6.75], [5.64, 6.02, 9.24], [0.39, 3.53, 10.98], [1.85, 4.26, 2.82], [4.47, 6.41, 5.19], [7.67, 0.34, 1.63], [5.89, 1.3, 9.31], [8.27, 7.28, 7.23], [2.57, 9.74, 5.11], [2.49, 4.28, 7.66], [5.29, 0.66, 5.15], [8.17, 9.68, 4.4], [10.73, 7.29, 9.57], [2.3, 0.11, 0.56], [10.99, 6.26, 5.59], [7.79, 9.48, 9.85], [6.52, 3.86, 6.81], [11.06, 0.86, 3.23], [9.66, 3.93, 3.32], [5.45, 9.17, 7.17], [4.91, 9.16, 2.41], [7.74, 6.49, 4.18], [2.19, 1.1, 8.75], [6.33, 3.4, 3.39]], "Zr": [[7.99, 1.09, 6.6], [2.53, 6.88, 10.98], [7.73, 7.3, 1.19], [9.89, 0.91, 9.66], [4.88, 5.86, 1.6], [9.66, 4.37, 8.26]]}}, "density": {"method": "The volume that VASP's r²SCAN+rVV10 gave after the learned potential's quench.", "known_error": "It was 4% from the measured density (root mean square) in 45 oxide glasses and dense films.", "g_per_cm3": 4.89}, "thermal_conductivity": {"method": "Calculated by the harmonic theory of Allen and Feldman, in r²SCAN+rVV10 without spin, by our plane-wave PAW DFT code. That relaxed the cell's atoms again at its volume, to 0.003 eV/Å, and found its force constants by perturbation theory, at 500 eV and Γ. They were interpolated to 4×4×4 wavevectors, with the long-ranged forces of the Born charges. A mode's diffusivity sums its couplings to the others by the heat flux, and we gave that sum's delta function a Gaussian's standard deviation of 1.1 meV, which is four spacings of the lower half of the modes. The modes have Bose–Einstein statistics, and the structure is frozen at every temperature. Anharmonicity, the long free paths of sound waves, any electrons' heat and a film's interfaces are left out.", "known_error": "It usually reads low, and it failed its check on films. For about 55 bulk oxide glasses at room temperature, it gave a median 0.8 of the measured value, and 0.65 to 1.1 for eight in ten. About a quarter of those were measured as diffusivities, which we multiplied by our own heat capacities. For 19 oxide and nitride films the median was 0.8 too, but that range was 0.5 to 1.6, and it predicted the changes between one laboratory's films no better than assuming none. In–Zn and In–Ga–Zn oxides read 0.45 to 0.75, and no oxide of Hf or Zr could be checked. Other temperatures are nearly unchecked, and the cold values can be much lower still, as Si₃N₄'s was at 100 K.", "at_300_k_w_per_m_k": 0.847, "along_x_y_and_z_at_300_k_w_per_m_k": [0.832, 0.89, 0.82], "by_temperature_w_per_m_k": {"100 K": 0.449, "150 K": 0.613, "200 K": 0.724, "250 K": 0.797, "300 K": 0.847, "400 K": 0.906, "500 K": 0.938, "600 K": 0.957}}, "dielectric_response": {"method": "Perturbation theory in r²SCAN+rVV10 by our DFT code, on a shifted 2×2×2 mesh, with the ions' part from the harmonic modes at Γ. One soft mode can dominate that part in a cell.", "known_error": "These weren't themselves checked against measurements. In 356 oxide cells both constants were a median 2% above those of a method in VASP, whose static constant erred by about 25% against measured oxides. That one was 1.6 to 1.8 times too high for five of nine films with much La or Zr, and only 0.4 to 0.6 of the four highest measured constants, those of Nb₂O₅, SrTa₂O₆, LaLuO₃ and a bismuth borate.", "electronic_dielectric_constant": 3.8, "static_dielectric_constant": 15.7, "mean_born_charges_e": {"O": -2.36, "Si": 3.27, "Y": 3.69, "Zr": 4.74}}, "notes_on_the_results": {"remarks": ["3 of the 6 melts showed Bragg peaks at first, and ended amorphous only when cooled again, faster."]}, "run_times": ["r²SCAN+rVV10 relaxation, perturbation theory with a field and Allen–Feldman sums in our DFT code (97 atoms): 592 s on 16 vCPUs (AMD EPYC)."]}